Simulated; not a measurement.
{"film": "amorphous In–Ga oxide (In:Ga = 2:1)", "defect": "an oxygen vacancy", "method": "Plane-wave PAW DFT in VASP 6.6.1, with the potentials In_d, Ga_d_GW, Zn, O and H, at 450 eV, in a periodic amorphous cell of about 72 metal atoms, made self-consistent at the one k-point (¼, ¼, ¼). Each run begins with a rough one in PBEsol, which in a charged cell gives a BRMIX warning, as it starts from neutral atoms. Every run is a single point at a structure that r²SCAN relaxed in our DFT code, in a cell that a learned potential had quenched. A defect's structure is a minimum from a search about one site. It needn't be the lowest there, nor its charge the stable one. The cell has one defect for about 100 O, and a uniform background cancels any charge. Its O are matched to the perfect film's by the least movement, which also names any vacant site, and a distance from the defect is from the nearest of that site and its H. r²SCAN and LAK are meta-GGAs, and HSE06 is a screened hybrid. A quadrupole coupling, as NMR sees it, is C_Q = eQV_zz/h, where V_zz is the largest principal value in size of the electric field gradient at the nucleus, with the atoms at rest and no spin. η is that tensor's asymmetry, from 0 to 1, and near 1 the sign of C_Q means little. Q is 2.85783 for ²H, −25.58 for ¹⁷O, 772 for ¹¹⁵In, 107 for ⁷¹Ga and 122 for ⁶⁷Zn, in mb (Pyykkö, Mol. Phys. 116, 1328, 2018), the last good to 8%. The cores are frozen, so their polarisation is left out. The atoms described are any H, any hydroxyl's O, the nearest metal to any H on metal and, where electrons are trapped, the nearby metal or pair of metals whose spheres gain most s electrons in r²SCAN. Beside an H, those must also match the metals that hold the electrons in our DFT code. If that leaves no O or no metal, the most changed one is added, which is that within 4 Å whose 1s level the defect moves most, up or down. In, Ga and Zn count as bonded to O within 2.65, 2.35 and 2.5 Å, and to H within 2.45, 2.2 and 2.25, and H to O within 1.3.", "film's_making": "The film is modelled by 8 cubic, periodic and stoichiometric cells of 180 atoms, with no surface and no hydrogen of their own. A learned potential cooled each from a melt, at 10 K/ps from 1,900 to 700 K, at no pressure. r²SCAN relaxed the cells to zero pressure, though a cube keeps a shear stress of about 1 GPa, and aged them: it put a vacancy (neutral, and +2) or a proton at each O, or a hydride beside each metal atom, relaxed, undid that and relaxed again, and kept any form that was over 0.04 eV lower with no O–O or metal–metal bond. A wider search can still find lower ones. A sputtered or ALD film isn't made so, and its structure may differ.", "known_errors": "Against PySCF's r²SCAN with all electrons in 11 small molecules, the gradients at In, Ga and Zn were on average 10 to 12% too small with the usual potentials, and 2 to 4% with semicore ones, which free the next s and p shells. With either they were about 4% too small at O, and 3% too large at H. In four cells of amorphous InGaZnO₄, semicore potentials raised In's by 10%, Ga's by 9% and Zn's by 4%. No value here is corrected for that. In five defects' cells with the usual potentials, a cutoff of 600 eV or four k-points moved an element's in r²SCAN by under 1% on average. No larger cell was tried, and no second code has repeated a film.", "lab_check": "Against seven measured couplings of Zn, Ga and O in crystalline oxides and hydroxides, r²SCAN's median miss was 20%, which misses our bar of 15%, LAK's 20% and HSE06's 18%. r²SCAN's were 20 to 26% too small at three Ga, 43% at the one Zn, and up to 17% too large at three O. With semicore potentials, which we tried afterwards, its median miss was 18%. We found none at In or H, or in a film.", "series": "Quadrupole couplings: oxygen vacancies in amorphous In–Ga oxide (In:Ga = 2:1)", "cell": {"name": "cell 3, site 124", "atoms_with_no_defect": "In48 Ga24 O108", "side_Å": 13.19, "film's_density_g/cm³": 6.44}, "charge": "+2", "metals_about_the_vacant_site_in_the_perfect_film": "In2Ga", "atoms_within_4_Å_of_the_defect_or_described_below,_by_their_numbers_in_this_cell,_xyz_in_Å": "the vacant site: 0.00 0.00 0.00; Ga 49: 0.33 -0.75 1.81; In 29: -1.18 1.64 0.00; O 164: -0.41 0.96 1.87; O 162: 0.81 2.04 -0.64; In 24: 2.42 0.67 -0.18; O 100: 0.68 -2.38 0.90; O 172: -0.82 -2.05 -1.45; O 111: 2.19 -0.17 1.64; O 88: -2.28 0.88 -1.62; O 106: -1.54 -1.55 2.02; O 77: 2.82 -1.17 -1.15; In 3: -1.59 -0.71 -2.89; In 11: -1.39 -3.07 0.40; O 136: -3.06 1.32 1.26; Ga 51: 2.41 -2.67 -0.10; In 38: 0.82 2.06 -2.85; O 159: 0.13 0.32 -3.64; O 167: 0.63 -1.37 3.56; O 147: 2.84 1.43 -2.22; In 34: -3.45 -0.78 1.59", "nuclei": [{"nucleus": "¹⁷O of atom 167", "is": "the most changed O within 4 Å", "neighbours_(and_how_many_O_each_metal_has)": "Ga at 1.88 Å (5 O), In at 2.03 Å (4 O), In at 2.28 Å (6 O), In at 2.31 Å (6 O)", "from_the_defect_Å": 3.87, "in_the_perfect_film": "Ga at 2.00 Å (6 O), In at 2.09 Å (6 O), In at 2.14 Å (6 O), In at 2.24 Å (6 O)", "moved_from_there_Å": 0.24, "in_the_perfect_film_in_r²SCAN": {"C_Q_MHz": -1.9, "η": 0.23}, "C_Q_MHz": {"r²SCAN": -3.09, "LAK": -2.92, "HSE06": -3.24}, "η": {"r²SCAN": 0.44, "LAK": 0.48, "HSE06": 0.42}}, {"nucleus": "⁷¹Ga of atom 49", "is": "the most changed metal within 4 Å", "neighbours": "O at 1.86, 1.88, 1.91, 1.96 and 2.04 Å; nearest metal In at 2.99 Å", "from_the_defect_Å": 1.99, "in_the_perfect_film": "O at 1.90, 1.97, 2.00, 2.00, 2.03 and 2.03 Å; nearest metal In at 2.87 Å", "moved_from_there_Å": 0.08, "in_the_perfect_film_in_r²SCAN": {"C_Q_MHz": -10.5, "η": 0.5}, "C_Q_MHz": {"r²SCAN": -16.2, "LAK": -16.4, "HSE06": -16.9}, "η": {"r²SCAN": 0.55, "LAK": 0.54, "HSE06": 0.55}}], "other_atoms_within_4_Å": {"columns": "the atom (and its neighbours), its distance from the defect in Å, C_Q in MHz in the perfect film in r²SCAN, the same here in r²SCAN, LAK and HSE06, and η here in r²SCAN", "rows": ["In 29 (5 O) 2.02 -356 -62 -61 -67 0.25", "O 164 (In2Ga) 2.14 4.12 6.02 5.72 6.17 0.39", "O 162 (In4) 2.29 -2.96 -1.81 -1.80 -1.80 0.74", "In 24 (5 O, was 6 O) 2.52 -188 285 281 300 0.76", "O 100 (In2Ga2) 2.63 -2.11 1.65 1.65 1.60 0.78", "O 172 (In3) 2.64 4.65 4.54 4.12 4.91 0.47", "O 111 (In2Ga, was In3Ga) 2.75 4.20 5.54 5.18 5.74 0.06", "O 88 (In2Ga) 2.94 3.76 4.95 4.55 5.23 0.61", "O 106 (In3Ga) 2.97 2.22 2.52 2.40 2.61 0.23", "O 77 (In3Ga) 3.26 4.19 4.40 4.12 4.60 0.61", "In 3 (6 O) 3.37 181 109 107 113 0.37", "In 11 (6 O) 3.39 -63 86 85 92 0.43", "O 136 (In4) 3.56 -1.96 -2.76 -2.63 -2.92 0.86", "Ga 51 (5 O) 3.60 15.4 14.7 14.9 15.3 0.74", "In 38 (5 O) 3.61 -163 -154 -153 -164 0.42", "O 159 (In3) 3.65 5.53 5.59 5.15 5.90 0.55", "O 147 (In3Ga) 3.87 -3.36 -3.18 -3.11 -3.21 0.89", "In 34 (5 O) 3.88 341 326 322 343 0.73"]}, "run_times": ["r²SCAN ground state, with core levels and field gradients, in VASP, 2 runs (179 to 180 atoms): 820 to 1,109 s each on 16 vCPUs (AMD EPYC).", "LAK ground state, with core levels and field gradients, in VASP (179 atoms): 777 s on 16 vCPUs (Intel Xeon).", "HSE06 ground state, with core levels and field gradients, in VASP (179 atoms): 2,226 s on 16 vCPUs (AMD EPYC)."]}